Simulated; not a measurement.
{"formula": "Sr2TiPt4Ge3", "space_group": "P-4m2", "property": "Bader charges", "method": {"name": "r²SCAN, with Bader's analysis of the density", "program": "our DFT code", "known_error": "In our tests on over 100 crystals, our DFT code's and VASP's mean charges of an element differed by 0.01 e in the median, and by about 0.3 e at most, in perchlorates, where our DFT code's match a calculation with all the electrons."}, "notes": ["Sites are numbered by element in the order of the structure's list, and are given only where an element's atoms differ by 0.05 e or more.", "A Bader charge is not an oxidation state: in a salt it's usually smaller, and in an alloy it also counts how the atoms share the space.", "Our own script averages the atoms' charges, and gives any maximum of the density on a bond between two like atoms of a non-metal or metalloid to those atoms.", "Electrons between the atoms, as in an electride, count as an atom's unless the density has a maximum there.", "The values leave out spin–orbit coupling.", "The remaining notes are on the crystal's structure and ground state.", "r²SCAN can give a metal moments that are too large, or that the real one lacks, and can choose the wrong order."], "caution": "The crystal's structure or ground state is in some doubt; see the notes after the results.", "values": {"mean_charges_e": {"Sr": 1.4, "Ti": 1.39, "Pt": -1.21, "Ge": 0.21}, "charges_of_unlike_sites_e": {"Pt1": -0.84, "Pt2": -0.84, "Pt3": -1.58, "Ge1": 0.05, "Ge2": 0.3}, "mean_basin_volumes_Å3": {"Sr": 17.5, "Ti": 11.6, "Pt": 25.1, "Ge": 16.8}}, "structure": {"cell": {"a": 4.352, "c": 10.422}, "sites": [["Sr", "2g", 0, 0.5, 0.2551], ["Ti", "1a", 0, 0, 0], ["Pt", "1c", 0.5, 0.5, 0.5], ["Pt", "1d", 0, 0, 0.5], ["Pt", "2g", 0, 0.5, 0.8666], ["Ge", "1b", 0.5, 0.5, 0], ["Ge", "2g", 0, 0.5, 0.6272]], "relaxed_in": "r²SCAN", "starting_structure": "a calculated one from the Alexandria database"}, "ground_state": {"method": "r²SCAN", "program": "our DFT code", "energy_above_hull_meV_per_atom": 90, "magnetic_order": "antiferromagnetic", "kind_of_order_is_decided_in_this_method": false}, "notes_on_the_results": {"notes": ["The remaining notes are on the crystal's structure and ground state.", "The magnetic order is undecided, since the lowest states are too close to rank with confidence."]}, "run_times": {"this_property": ["Our DFT code, r²SCAN single point with Bader charges (20 atoms, 256 k-points, spin-polarised): 2.3 min on 16 vCPUs (Intel Xeon)."]}}